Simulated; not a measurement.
{"step": "H2* + F* → HF* + H*", "face": "Mo(110)", "about": "Part of a network of reactions for the thermal atomic layer deposition of Mo on itself. The slab was cut from the crystal at rev-vdW-DF2's lattice (a = 3.149 Å), and is 6.7 Å thick, with its lowest 50% of atoms held. In rev-vdW-DF2's tests of this slab with Cl, CO and an adatom, a finer k-mesh than the energies' moved an energy of adsorption by up to 0.03 eV (1.5%), a wider cell (where the site was the same) by 0.02 eV (0.8%), and more held layers by 0.02 eV (0.9%), where the percentages are of those energies' mean size. ", "method": "Plane-wave PAW DFT in our DFT code. rev-vdW-DF2 made the structures and vibrations, from starts that learned potentials proposed, and r²SCAN+rVV10, optB88-vdW and RPBE are single points on those structures. optB88-vdW is close kin to rev-vdW-DF2, so their agreement shows little, and RPBE has no dispersion, so it binds large fragments too weakly. A star marks what is adsorbed. Each fragment is alone in its cell on a clean face, where a film that grows is crowded and rough. Energies are electronic, with no zero-point energy unless they say so. The slab is Mo64, with its lowest 32 atoms held, in a cell of 1.12 nm² by 22.5 Å, with a dipole correction. Its k-mesh is 2×2 shifted for structures and 3×3 for energies, which are extrapolated from a Gaussian smearing of 0.2 eV. Each energy had a search for lower electronic states. rev-vdW-DF2's also tested for a magnet, and the other methods have spin only where it found one. Wavenumbers are with the slab held still, so by the reduced mass the stretch of a bond to one of its atoms is too low, by up to about half where that atom is much the lighter. Reactants and products are each at their lowest found, and apart, from runs that aren't among those timed here. For a metal complex that any cycle doses, a whole silane, H2, O2, O3 and N2O, that is only among the forms in which it lands from the gas. Atoms count as bonded within 1.22 times the sum of their covalent radii plus 0.1 Å, and hollows of different stacking aren't told apart.", "search": "The learned potential PET-MAD began 36 scans and 80 guesses with the bonds half made, and refined the lowest. Another learned potential climbed from 32 copies of the lowest tops. DFT tried 2 of the lowest paths, and a lower one may exist. Moves between sites and conformers are taken to be faster than the step. One calculator jumped between all these structures, which is the likely cause of any warning on its trajectory's energy.", "known_errors": ["Against 15 barriers of small molecules on Ru, Rh, Ir and NiAl, derived from measurements (three are those of functionals that match molecular beams, one of them RPBE), the mean absolute error was 0.41 eV (46% of the mean size) in rev-vdW-DF2, 0.50 (55%) in r²SCAN+rVV10, 0.35 (39%) in optB88-vdW and 0.16 (18%) in RPBE. On average rev-vdW-DF2 put the 7 from the gas 0.56 eV (77%) too low, the 5 splittings on the surface 0.29 eV (31%) too low and the 3 recombinations 0.28 eV (22%) too high. In rev-vdW-DF2, 29 differences between them of over 0.2 eV (0.87 on average) were 58% off, and 86% had the right sign. So rev-vdW-DF2 missed our pass mark (0.2 eV and 25%, with differences under 50% off and 85% right in sign). RPBE met it. Trends between faces are barely tested. No measured case had a halogen, a precursor or a large ligand, or was on Mo or a silicide.", "A random 162 steps were searched again on PET-MAD alone, about three times as hard and from another seed. In rev-vdW-DF2 its top was over 0.1 eV lower (about 14% of a typical barrier) in 24, and that much higher in 11. Only 10 of the lower ones were converged saddles that lead to the products, and those were at most 0.5 eV lower.", "As a test of the program alone, VASP made r²SCAN+rVV10 single points on the same structures for 1099 steps of smaller fragments without spin. Its barriers differed from our DFT code's by a mean 0.004 eV (0.6% of their mean size), and by at most 0.03."], "outcome": "On the lowest proposed path DFT couldn't converge this step's saddle, so the barrier is only an estimate, which may be too high or too low. The top is no stationary point: DFT relaxed it with its reacting coordinates held where PET-MAD's path was highest, and with springs on any other bond within the adsorbate that was about to part. ", "reaction_energy_eV": {"rev-vdW-DF2": 0.67, "r²SCAN+rVV10": 0.75, "optB88-vdW": 0.74, "RPBE": 0.51, "range": "0.24 eV, 36% of their mean size (0.08 eV without RPBE)", "signs": "agree"}, "in_rev-vdW-DF2": {"apart": {"H2*": "H to 1 Mo (×2)", "F*": "F to 3 Mo", "HF*": "F to 1 Mo", "H*": "H to 3 Mo"}, "at_the_top": {"bonds_to_the_slab_Å": {"H1–Mo(s)": [1.94, 2.03, 2.05], "F3–Mo(s)": [2.49]}, "own_bonds_Å": {"H2–F3": 0.94}, "bader_charge_e": -0.56, "bader_charges_e": {"H1": -0.46, "H2": 0.66, "F3": -0.76}, "work_function_eV": {"clean": 4.84, "with_it": 4.81}, "d_band_centre_of_the_bonded_atoms_when_clean_eV": -0.21, "largest_move_of_a_slab_atom_Å": 0.07, "wavenumbers_cm-1": "523i 314i 76 103 151 754 823 1143 3676", "structure_Å": "H1 0.00 0.00 1.12; H2 -5.09 0.01 2.34; F3 -4.45 -0.66 2.52; Mo(s) -1.47 -0.86 0.01; Mo(s) 1.31 -0.91 0.01; Mo(s) 0.35 1.70 0.02; Mo(s) -4.14 -0.90 0.06"}}, "run_times": ["a search for a fragment's poses with the learned potential PET-MAD (66 atoms): 113 s on 16 vCPUs (AMD EPYC).", "a search for a step's saddles with the learned potential PET-MAD (67 atoms): 1,299 s on 16 vCPUs (AMD EPYC).", "rev-vdW-DF2 search for a saddle and its ends in our DFT code, with the learned potential PET-MAD choosing the steps (67 atoms): 2,361 s on 16 vCPUs (AMD EPYC).", "rev-vdW-DF2 relaxation of a slab in our DFT code (64 atoms): 29 s on 16 vCPUs (AMD EPYC).", "rev-vdW-DF2 single point on a slab in our DFT code, with a search for lower electronic states, 3 runs (64 to 67 atoms): 19 to 242 s each on 16 vCPUs (AMD EPYC).", "r²SCAN+rVV10 single point on a slab in our DFT code, with a search for lower electronic states, 2 runs (64 to 67 atoms): 100 to 123 s each on 16 vCPUs (AMD EPYC).", "optB88-vdW single point on a slab in our DFT code, with a search for lower electronic states, 2 runs (64 to 67 atoms): 37 to 38 s each on 16 vCPUs (AMD EPYC).", "RPBE single point on a slab in our DFT code, with a search for lower electronic states, 2 runs (64 to 67 atoms): 29 to 32 s each on 16 vCPUs (AMD EPYC).", "searches for saddles and their ends with a learned potential, and not DFT (67 atoms): 28 s on one shared H100.", "rev-vdW-DF2 force constants of an adsorbate by finite differences in our DFT code (67 atoms): 180 s on 16 vCPUs (AMD EPYC)."]}